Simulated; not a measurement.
{"formula": "LiTl2AsF6", "space_group": "Fm-3m", "property": "spin–orbit splittings at the band edges", "method": {"name": "r²SCAN with spin–orbit coupling", "program": "dft", "known_error": "In our tests on 11 semiconductors with no atom heavier than tellurium, r²SCAN's split-off energies were typically 5% under the measured ones (in Carrier and Wei, arXiv:cond-mat/0403409), while its gaps are usually too narrow, and its spin splittings have had only one test against measurement (Sakano et al., arXiv:1205.3005)."}, "notes": ["The bands, and so the gap, were made self-consistent with spin–orbit coupling, with no atom moved.", "The crystal has an inversion, which with time reversal keeps every level twofold, so no band's spins are split.", "The remaining notes are on the crystal's structure and ground state.", "Without spin–orbit coupling, the gap in r²SCAN of a halide of Tl or Pb is typically about 10% too narrow.", "With spin–orbit coupling a gap in r²SCAN is usually too narrow, so it needn't be nearer the real one than the gap without."], "values": {"r²SCAN_gap_without_the_coupling_eV": 4.41, "r²SCAN_gap_with_the_coupling_eV": 4.21, "valence_top_at": "X", "conduction_bottom_at": "W", "valence_spin_splitting_meV": 0, "valence_spin_splitting_coefficient_α_eV_Å": 0, "conduction_spin_splitting_meV": 0, "conduction_spin_splitting_coefficient_α_eV_Å": 0}, "structure": {"cell": {"a": 8.381}, "sites": [["Li", "4a", 0, 0, 0], ["Tl", "8c", 0.25, 0.25, 0.25], ["As", "4b", 0.5, 0.5, 0.5], ["F", "24e", 0.2528, 0, 0]], "relaxed_in": "r²SCAN", "starting_structure": "a calculated one from the Alexandria database"}, "ground_state": {"method": "r²SCAN", "program": "dft", "energy_above_hull_meV_per_atom": 89, "magnetic_order": "none"}, "notes_on_the_results": {"notes": ["Without the coupling, neither edge is a threefold level that lies clear of the other bands, so no split-off energy is given."]}, "run_times": {"this_property": ["r²SCAN+SOC single point with band energies (10 atoms, 4×4×4 k-mesh, with a search for the band edges over many further k-points): 5 s on 16 vCPUs (AMD EPYC)."]}}